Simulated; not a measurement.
{"formula": "K2SrVB5O12", "space_group": "P2_1", "property": "spin–orbit splittings at the band edges", "method": {"name": "r²SCAN with spin–orbit coupling", "program": "dft", "known_error": "In our tests on 11 semiconductors with no atom heavier than tellurium, r²SCAN's split-off energies were typically 5% under the measured ones (in Carrier and Wei, arXiv:cond-mat/0403409), while its gaps are usually too narrow, and its spin splittings have had only one test against measurement (Sakano et al., arXiv:1205.3005)."}, "notes": ["The bands, and so the gap, were made self-consistent with spin–orbit coupling, with no atom moved.", "Coordinates of k are in the reciprocal axes of the conventional cell.", "The remaining notes are on the crystal's structure and ground state.", "In a chromate or an alkali metal's vanadate, the gap in r²SCAN can be too wide, as four were by 15 to 23% in our tests."], "structure": {"cell": {"a": 6.633, "b": 8.405, "c": 9.981, "beta": 99.67}, "sites": [["K", "2a", 0.0976, 0, 0.4045], ["K", "2a", 0.1678, 0.5898, 0.2522], ["Sr", "2a", 0.432, 0.4666, 0.9724], ["V", "2a", 0.3382, 0.2579, 0.6934], ["B", "2a", 0.0209, 0.7773, 0.9065], ["B", "2a", 0.1222, 0.013, 0.072], ["B", "2a", 0.2787, 0.7741, 0.7425], ["B", "2a", 0.3393, 0.2239, 0.2], ["B", "2a", 0.4788, 0.7621, 0.5623], ["O", "2a", 0.0456, 0.6087, 0.9575], ["O", "2a", 0.0918, 0.7908, 0.7757], ["O", "2a", 0.127, 0.1644, 0.6251], ["O", "2a", 0.1469, 0.8724, 0.0102], ["O", "2a", 0.1945, 0.3242, 0.1137], ["O", "2a", 0.2724, 0.4427, 0.7303], ["O", "2a", 0.2886, 0.0559, 0.1678], ["O", "2a", 0.2921, 0.7818, 0.6051], ["O", "2a", 0.3454, 0.2511, 0.3463], ["O", "2a", 0.4509, 0.1742, 0.8426], ["O", "2a", 0.4542, 0.7552, 0.8373], ["O", "2a", 0.4737, 0.7583, 0.425]], "relaxed_in": "r²SCAN", "starting_structure": "a measured one from the Crystallography Open Database"}, "values": {"r²SCAN_gap_without_the_coupling_eV": 4.39, "r²SCAN_gap_with_the_coupling_eV": 4.39, "valence_top_at": "zone-boundary point k = (0.5, 0, −0.5)", "conduction_bottom_at": "Γ", "valence_spin_splitting_meV": 0, "valence_spin_splitting_coefficient_α_eV_Å": "under 0.05", "conduction_spin_splitting_meV": 0, "conduction_spin_splitting_coefficient_α_eV_Å": "under 0.05"}, "ground_state": {"method": "r²SCAN", "program": "dft", "energy_above_hull_meV_per_atom": 0, "magnetic_order": "none"}, "notes_on_the_results": {"notes": ["Without the coupling, neither edge is a threefold level that lies clear of the other bands, so no split-off energy is given.", "Spins at the valence edge: the band's two branches lie within 1 meV of each other. Near the zone-boundary point k = (0.5, 0, −0.5) they have no splitting that is linear in k, or one with a coefficient under 0.05 eV Å.", "Spins at the conduction edge: the band's two branches lie within 1 meV of each other. Near Γ they have no splitting that is linear in k, or one with a coefficient under 0.05 eV Å."]}, "run_times": {"this_property": ["r²SCAN+SOC single point with band energies (42 atoms, 24 k-points, with a search for the band edges over many further k-points): 3.1 min on 16 vCPUs (AMD EPYC)."]}}